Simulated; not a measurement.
{"formula": "KTiS2", "space_group": "R3m", "property": "optical response and colour of a metal", "method": {"name": "r²SCAN", "program": "dft", "known_error": "In our tests on 21 metals, its reflectance near 633 nm missed the measured one by 4 percentage points in the median, but by 19 to 28 in copper, TiN and AuAl₂, and in an earlier test by 38 in VN."}, "notes": ["The spectrum is that of independent particles, without local fields or spin–orbit coupling. The free electrons' damping isn't calculated, but taken as 0.1 eV. The transitions between bands are smeared by 0.1 eV, and their lifetimes, which would smooth peaks and dips, are left out.", "A reflectance is a flat surface's at normal incidence, and the colour is that of its mirror reflection in daylight. They and ε are means over polarisations. The film is free-standing and has that mean ε, and the sunlight is AM1.5G. The sphere is far smaller than the wavelength, and a value for a range is a mean over photon energy.", "These are the figures of the magnetic order that is given, and can change much with that order. The plasma energy and colour can be far off if the moments are false.", "The remaining notes are on the crystal's structure and ground state.", "A real form can lie above another if it is made at high pressure or temperature. DFT can also misrank two forms, as r²SCAN puts rutile above anatase, and hcp Co above bcc.", "Without a U, r²SCAN can turn an insulating sulfide or selenide with moments into a metal, as r²SCAN did GaV₄S₈ in our tests, though most such metals had no gap in HSE06 either.", "r²SCAN can give a metal moments that are too large, or that the real one lacks, and can choose the wrong order."], "caution": "Some of these results are doubtful; see the notes after them.", "values": {"unscreened_plasma_energy_of_free_electrons_eV": null, "polarisation_of_plasmon_and_onset": "none, as they are those of the mean ε", "lowest_plasmon_eV": null, "interband_onset_eV": null, "reflectance_percent": {"450 nm": 23, "550 nm": 19, "633 nm": 17, "650 nm": 16}, "permittivity_at_633_nm": {"ε1": 5.7, "ε2": 0.55}, "interband_ε2": {"0.5 eV": 24, "0.75 eV": 7.9, "1 eV": 2.5, "1.25 eV": 0.57, "1.5 eV": 0.11, "2 eV": 0.61, "3 eV": 3.1, "5 eV": 7.6}, "colour_CIELAB": {"L*": 51, "a*": -2, "b*": -8, "C*": 8}, "sunlight_absorbed_by_an_opaque_piece_percent": 73, "daylight_through_a_10_nm_film_percent": 84, "width_of_hyperbolic_range_eV": 0.58, "absorption_of_a_small_sphere_in_water_um2_per_um3": {"400 to 700 nm": 3.5, "700 to 1350 nm": 11}, "mean_interband_ε2_from_800_to_2500_nm": 4.9}, "structure": {"cell": {"a": 3.639, "c": 22.005}, "sites": [["K", "3a", 0, 0, 0], ["Ti", "3a", 0, 0, 0.1689], ["S", "3a", 0, 0, 0.5646], ["S", "3a", 0, 0, 0.7725]], "relaxed_in": "r²SCAN", "starting_structure": "a calculated one from the Materials Project"}, "ground_state": {"method": "r²SCAN", "program": "dft", "energy_above_hull_meV_per_atom": 48, "magnetic_order": "ferromagnetic", "kind_of_order_is_decided_in_this_method": false}, "notes_on_the_results": {"notes": ["In this method it is a semimetal, whose few free carriers depend on how the Fermi level is smeared. Their plasma energy comes out about 1.4 eV (1.8 across c and 0.2 along c), which is too rough to count as a value, and the plasmon gets none either.", "Up to 8 eV, the mean ε₂ of the transitions between bands has local peaks of 5.3 at 3.2 eV and 9.0 at 4.7 eV. It is already over 1 at 0.3 eV, the lowest energy that is looked at, so no onset is given. But it falls under 1 higher up. Counting only energies below 5 eV, it stays there longest from 1.16 eV, and that stretch ends at 2.38 eV.", "At 633 nm, depending on the polarisation, it reflects 15% across c and 20% along c, a contrast of 5 points.", "Between 0.5 and 5 eV, a small sphere of it in water absorbs with its most prominent peak at 1.16 eV, where its cross-section for each volume is 48 μm² per μm³ and ε is −3.0 + 1.6i for the polarisation that absorbs most. The sphere's plasmon needs ε₁ near −3.5 and a small ε₂.", "From 0.71 eV to 1.29 eV the crystal is hyperbolic: ε₁ is negative for one polarisation and positive for another, and in both larger in size than ε₂. The loss matters least at 1.16 eV, where ε is −3.0 + 1.6i across c and 5.9 + 0.27i along c. Its lower end is set by the negative ε₁, and just beyond it ε is −15 + 15i across c. Its upper end is set by the negative ε₁, and just beyond it ε is −0.58 + 0.70i across c.", "The remaining notes are on the crystal's structure and ground state.", "Another structure of this formula, one from the Materials Project in space group R-3m, lies 14 meV per atom below the crystal.", "The magnetic order is undecided, since the lowest states are too close to rank with confidence.", "The Ti ions lie on a symmetry axis and, by a rough count from the net moment, may have their d level partly filled, and no run started from a Jahn–Teller distortion that alternates from ion to ion. So r²SCAN could have missed a gap that needs such a distortion, or an order of the orbitals or charges."]}, "run_times": {"this_property": ["r²SCAN single point with independent-particle optics (4 atoms, 3,136 k-points, 49 bands, k·p interpolation between the k-points, spin-polarised): 37 s on 16 vCPUs (AMD EPYC)."]}}